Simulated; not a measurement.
{"formula": "La2In8Al", "space_group": "P4/mmm", "property": "electric field gradients and quadrupole couplings", "method": {"name": "r²SCAN", "program": "dft", "known_error": "In our tests on 74 crystals, 83 quadrupole couplings of various elements lay typically 10% from the measured ones, and within 25% four times in five, though small ones can be far off."}, "notes": ["The gradients are for atoms at rest. Vzz is the tensor's principal value of largest size. A coupling is the size of eQVzz/h, for the isotope's tabulated quadrupole moment Q (Stone, IAEA, INDC(NDS)-0833, 2021). A site's number counts its element's sites in the structure's order.", "Spin–orbit coupling is left out, which can move the gradients at and beside In. In our tests it moved some heavy elements' by next to nothing, and Bi's in Bi₂Se₃ by over half."], "caution": "Some of these results are doubtful; see the notes after them.", "structure": {"cell": {"a": 4.878, "c": 12.287}, "sites": [["La", "2g", 0, 0, 0.307], ["In", "2e", 0, 0.5, 0.5], ["In", "2h", 0.5, 0.5, 0.3123], ["In", "4i", 0, 0.5, 0.1248], ["Al", "1a", 0, 0, 0]], "relaxed_in": "r²SCAN", "starting_structure": "a calculated one from the Alexandria database"}, "values": {"sites": {"La": {"Vzz_1e21_V_per_m2": -0.11, "asymmetry": 0.0, "isotope": "139La", "quadrupole_coupling_size_MHz": 0.558, "highest_NQR_line_MHz": 0.119}, "In1": {"Vzz_1e21_V_per_m2": 11.2, "asymmetry": 0.04, "isotope": "115In", "quadrupole_coupling_size_MHz": 209, "highest_NQR_line_MHz": 34.8}, "In2": {"Vzz_1e21_V_per_m2": 10.9, "asymmetry": 0.0, "isotope": "115In", "quadrupole_coupling_size_MHz": 204, "highest_NQR_line_MHz": 34.1}, "In3": {"Vzz_1e21_V_per_m2": 13.4, "asymmetry": 0.03, "isotope": "115In", "quadrupole_coupling_size_MHz": 250, "highest_NQR_line_MHz": 41.6}, "Al": {"Vzz_1e21_V_per_m2": -0.23, "asymmetry": 0.0, "Vzz_axis": "along c", "isotope": "27Al", "quadrupole_coupling_size_MHz": 0.827, "highest_NQR_line_MHz": 0.248}}}, "ground_state": {"method": "r²SCAN", "program": "dft", "energy_above_hull_meV_per_atom": 32, "magnetic_order": "none"}, "notes_on_the_results": {"notes": ["At Al, a coarser mesh of k-points changes the gradient by 22%.", "By Löwdin's projections, Al's p orbital along the axis of Vzz holds 0.72 electrons, and the two across it 0.70 each on average. These counts move charge from anions to cations, so they compare only between sites with like neighbours, and to about 0.03 electron. In our tests an imbalance of under 0.2 electron followed the gradient poorly.", "At La, In1, In2 and In3, a coarser mesh of k-points may change the gradient by up to a quarter, or by 0.04 × 10²¹ V/m² where it is small."]}, "run_times": {"this_property": ["r²SCAN single point with electric field gradients (11 atoms, 648 k-points): 11 s on 16 vCPUs (AMD EPYC).", "r²SCAN single point with electric field gradients (11 atoms, 294 k-points): 17 s on 4 vCPUs (AMD EPYC).", "r²SCAN single point (11 atoms, 294 k-points): 26 s on 4 vCPUs (AMD EPYC).", "Together these used 5.8 vCPU-minutes."]}}